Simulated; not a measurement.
{"formula": "CaBiOsO6", "space_group": "P-31c", "property": "relaxed structure and formation energy", "method": {"name": "r²SCAN", "program": "dft", "known_error": "On oxides and halides in our tests, it missed measured formation enthalpies by 0.07 eV per atom and volumes by 1% on average. Its competing phases and elements may have used any of our builds. Put on one zero, their energies agreed within 0.13 meV per atom in nine of ten, but about one magnetic run in fifty ended in another state."}, "notes": ["A learned potential took the relaxation's first steps, and DFT finished it. No distortion of lower symmetry was looked for, except any that an order of spins or orbitals brings, so the crystal may be unstable against one.", "The values with spin–orbit coupling rest on a further run, with no atom moved and the spins started along c. All the others leave it out. In our tests on four compounds of Pb, formation energies lay 0.12 eV per atom below measured enthalpies on average without the coupling, and 0.03 below with it.", "The hull is built from a list of measured and predicted phases of these elements, in the same method. Most of those were relaxed by a learned potential and then loosely by DFT, which in a few left the potential's cell as it was.", "In our tests the cohesive energies of 22 transition metals missed by 0.4 eV per atom on average, and a compound carries its elements' errors in proportion.", "Without spin–orbit coupling, which lowers free atoms of Tl, Pb, Bi and Po, the cohesive energy is too high.", "The states at the Fermi level are averaged over about 0.1 eV.", "The formation energy is relative to fcc Ca, rhombohedral Bi, hcp Os and O₂ molecules.", "Our list of phases has no other structure of this formula, so none was compared.", "Without a U, r²SCAN can turn an insulating oxide or halide with moments into a metal.", "The magnetic orders were compared without spin–orbit coupling, which is strong on Os, and can change which is lowest.", "r²SCAN can give a metal moments that are too large, or that the real one lacks, and can choose the wrong order."], "values": {"formation_energy_eV_per_atom": -1.641, "energy_above_hull_meV_per_atom": 15, "cohesive_energy_eV_per_atom": 4.92, "band_gap_eV": 0.0, "states_at_fermi_level_per_eV_per_atom": 0.37, "unenhanced_sommerfeld_coefficient_mJ_per_K2_per_mol_of_atoms": 0.88, "density_g_per_cm3": 7.1, "volume_Å3_per_atom": 13.9, "magnetic_order": "ferromagnetic", "kind_of_order_is_decided_in_this_method": true, "net_moment_μB_per_formula_unit": 1.0, "formation_energy_with_spin_orbit_eV_per_atom": -1.591, "band_gap_with_spin_orbit_eV": 0.0, "states_at_fermi_level_with_spin_orbit_per_eV_per_atom": 0.34, "dimensions_of_bonding": 3, "is_polar": false, "nearest_neighbours_Å": {"Os–O": 1.9, "Bi–O": 2.26, "Ca–O": 2.38}, "neighbours": {"Ca": "6 O at 2.38 Å [CaO₆ octahedron, angles 86 to 94°]", "Bi": "6 O at 2.26 Å [BiO₆ octahedron, angles 71 to 100°]", "Os": "6 O at 1.90 Å [OsO₆ octahedron]", "O": "1 Os at 1.90 Å, 1 Bi at 2.26 Å and 1 Ca at 2.38 Å"}, "shortest_distances_of_other_pairs_Å": {"Bi–Os": 3.21, "Ca–Bi": 3.97, "Ca–Os": 3.97}, "lowest_mixture_of_other_formulas": [{"formula": "Ca3OsO6", "space_group": "P2_1/c", "share_of_atoms": 0.37, "formation_energy_eV_per_atom": -2.506, "structure_is_by_analogy": true}, {"formula": "OsO4", "space_group": "C2/c", "share_of_atoms": 0.278, "formation_energy_eV_per_atom": -1.023, "structure_is_from": "the Materials Project"}, {"formula": "Bi2O3", "space_group": "P2_1/c", "share_of_atoms": 0.185, "formation_energy_eV_per_atom": -1.284, "structure_is_from": "the Materials Project"}, {"formula": "Bi2OsO6", "space_group": "Pca2_1", "share_of_atoms": 0.167, "formation_energy_eV_per_atom": -1.238, "structure_is_by_analogy": true}], "energy_above_that_mixture_meV_per_atom": 15}, "structure": {"cell": {"a": 5.552, "c": 9.376}, "sites": [["Ca", "2b", 0, 0, 0], ["Bi", "2c", "1/3", "2/3", 0.25], ["Os", "2d", "2/3", "1/3", 0.25], ["O", "12i", 0.0493, 0.3828, 0.637]], "relaxed_in": "r²SCAN", "before_relaxation": {"source": "a calculated one from the Alexandria database", "space_group": "P-31c", "cell": {"a": 5.609, "c": 9.57}, "sites": [["Ca", "2b", 0, 0, 0], ["Bi", "2c", "1/3", "2/3", 0.25], ["Os", "2d", "2/3", "1/3", 0.25], ["O", "12i", 0.0493, 0.3824, 0.6375]]}}, "notes_on_the_results": {"notes": ["Through its 6 O, Ca shares corners with 6 Bi and 6 Os. Through its 6 O, Bi shares edges with 3 Os, and corners with 6 Ca. Through its 6 O, Os shares edges with 3 Bi, and corners with 6 Ca."]}, "run_times": {"relaxation_and_ground_state": ["The learned potential PET-MAD, first guess at the structure, which DFT may not use (18 atoms): 9 s on 4 vCPUs (AMD EPYC).", "r²SCAN single point, 3 runs (18 atoms): from 16 s (48 k-points, spin-polarised) to 29 s (144 k-points, light settings) on 4 vCPUs, summing to 61 s.", "r²SCAN single point, 11 runs (spin-polarised): from 6 s (18 atoms, 144 k-points, light settings) to 64 s (36 atoms, 192 k-points) on 16 vCPUs (Intel Xeon), summing to 5.3 min.", "r²SCAN relaxation, 4 runs (spin-polarised): from 20 s (18 atoms, 196 k-points, 7 steps) to 47 s (18 atoms, 144 k-points, 8 steps) on 16 vCPUs, summing to 2.4 min.", "r²SCAN single point with band energies, 2 runs (18 atoms, 360 k-points, spin-polarised): 58 s (bands at 86 k-points) and 2.3 min (bands at 242 k-points) on 16 vCPUs (Intel Xeon).", "r²SCAN single point with density of states (18 atoms, 75 k-points, 600-point k-mesh for the density of states, spin-polarised): 35 s on 16 vCPUs (Intel Xeon).", "r²SCAN+SOC single point with density of states (18 atoms, 75 k-points, 600-point k-mesh for the density of states): 2.1 min on 16 vCPUs (Intel Xeon).", "Together these used 3.7 vCPU-hours."]}}